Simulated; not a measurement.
{"formula": "AuBi", "space_group": "Fm-3m", "property": "relaxed structure and formation energy", "method": {"name": "r²SCAN+rVV10", "program": "dft"}, "notes": ["A learned potential took the relaxation's first steps, and DFT finished it. No distortion of lower symmetry was looked for, except any that an order of spins or orbitals brings, so the crystal may be unstable against one.", "The values with spin–orbit coupling rest on a further run, with no atom moved. All the others leave it out. In our tests on four compounds of Pb, formation energies lay 0.12 eV per atom below measured enthalpies on average without the coupling, and 0.03 below with it.", "The hull is built from a list of measured and predicted phases of these elements, in the same method. Most of those were relaxed by a learned potential and then loosely by DFT, which in a few left the potential's cell as it was.", "In our tests the cohesive energies of 22 transition metals missed by 0.4 eV per atom on average, and a compound carries its elements' errors in proportion.", "Without spin–orbit coupling, which lowers free atoms of Tl, Pb, Bi and Po, the cohesive energy is too high.", "The states at the Fermi level are averaged over about 0.1 eV.", "The formation energy is relative to fcc Au and rhombohedral Bi."], "structure": {"cell": {"a": 5.849}, "sites": [["Au", "4a", 0, 0, 0], ["Bi", "4b", 0.5, 0.5, 0.5]], "relaxed_in": "r²SCAN+rVV10", "before_relaxation": {"source": "a calculated one from the Alexandria database", "space_group": "Fm-3m", "cell": {"a": 5.945}, "sites": [["Au", "4a", 0, 0, 0], ["Bi", "4b", 0.5, 0.5, 0.5]]}}, "values": {"formation_energy_eV_per_atom": 0.03, "energy_above_hull_meV_per_atom": 34, "cohesive_energy_eV_per_atom": 3.15, "band_gap_eV": 0.0, "states_at_fermi_level_per_eV_per_atom": 0.46, "unenhanced_sommerfeld_coefficient_mJ_per_K2_per_mol_of_atoms": 1.1, "density_g_per_cm3": 13.48, "volume_Å3_per_atom": 25.01, "magnetic_order": "none", "formation_energy_with_spin_orbit_eV_per_atom": 0.085, "band_gap_with_spin_orbit_eV": 0.0, "states_at_fermi_level_with_spin_orbit_per_eV_per_atom": 0.48, "dimensions_of_bonding": 3, "is_polar": false, "nearest_neighbours_Å": {"Au–Bi": 2.92}, "neighbours": {"Au": "6 Bi at 2.92 Å [octahedron]", "Bi": "6 Au at 2.92 Å [octahedron]"}, "lowest_mixture_of_other_formulas": [{"formula": "AuBi2", "space_group": "Pa-3", "share_of_atoms": 0.75, "formation_energy_eV_per_atom": -0.003, "structure_is_by_analogy": true}, {"formula": "Au", "share_of_atoms": 0.25}], "energy_above_that_mixture_meV_per_atom": 33}, "notes_on_the_results": {"notes": ["The crystal lies 34 meV per atom above another structure of this formula, one from Alexandria in space group P6_3/mmc. That structure has a formation energy of −0.004 eV per atom and 25.2 Å³ per atom, and is listed with 4 atoms in its primitive cell. On its own mesh of k-points, that structure's gap is zero in r²SCAN+rVV10.", "No lower state came from starting with parallel spins."], "on_the_method": {"known_error": "On compounds with a large volume per atom in our tests, it missed measured formation enthalpies by 0.06 eV per atom and volumes by 1.7% on average. Its competing phases and elements may have used any of our builds. Put on one zero, their energies agreed within 0.13 meV per atom in nine of ten, but about one magnetic run in fifty ended in another state."}}, "run_times": {"relaxation_and_ground_state": ["The learned potential PET-MAD, first guess at the structure, which DFT may not use (2 atoms): 12 s on 4 vCPUs (AMD EPYC).", "r²SCAN+rVV10 single point, 4 runs (2 atoms): from 6 s (6×6×6 k-mesh, spin-polarised) to 10 s (10×10×10 k-mesh, spin-polarised, light settings) on 4 vCPUs (Intel Xeon), summing to 32 s.", "r²SCAN+rVV10 relaxation, 2 runs (2 atoms): 11 s (12×12×12 k-mesh, 4 steps) and 20 s (16×16×16 k-mesh, 5 steps) on 4 vCPUs (Intel Xeon).", "r²SCAN+rVV10 single point with band energies (2 atoms, 1,024 k-points, bands at 145 k-points): 10 s on 4 vCPUs (Intel Xeon).", "r²SCAN+rVV10 single point with density of states (2 atoms, 14×14×14 k-mesh): 11 s on 4 vCPUs (Intel Xeon).", "r²SCAN+rVV10+SOC single point with density of states (2 atoms, 14×14×14 k-mesh): 12 s on 16 vCPUs (Intel Xeon).", "Together these used 9.6 vCPU-minutes."]}}